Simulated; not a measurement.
{"formula": "LiEuCo4P4", "space_group": "P4/mmm", "property": "Bader charges", "method": {"name": "r²SCAN, with Bader's analysis of the density", "program": "our DFT code", "known_error": "In our tests on over 100 crystals, our DFT code's and VASP's mean charges of an element differed by 0.01 e in the median, and by about 0.3 e at most, in perchlorates, where our DFT code's match a calculation with all the electrons."}, "notes": ["Sites are numbered by element in the order of the structure's list, and are given only where an element's atoms differ by 0.05 e or more.", "A Bader charge is not an oxidation state: in a salt it's usually smaller, and in an alloy it also counts how the atoms share the space.", "Our own script averages the atoms' charges, and gives any maximum of the density on a bond between two like atoms of a non-metal or metalloid to those atoms.", "Electrons between the atoms, as in an electride, count as an atom's unless the density has a maximum there.", "The remaining notes are on the crystal's structure and ground state.", "r²SCAN puts Eu's filled 4f levels too high, which narrows the gap of a compound of divalent Eu or closes it, and its volume can be 5% too small. r²SCAN puts the magnetic metals Cr, Fe and Co too low in energy beside many of their compounds, so one that has been made can seem unstable, most of all where that element is among its competing phases.", "r²SCAN can give a metal moments that are too large, or that the real one lacks, and can choose the wrong order."], "values": {"mean_charges_e": {"Li": 0.89, "Eu": 1.38, "Co": 0.09, "P": -0.66}, "charges_of_unlike_sites_e": {"P1": -0.81, "P2": -0.51}, "mean_basin_volumes_Å3": {"Li": 3.5, "Eu": 18.1, "Co": 11.5, "P": 17.7}}, "structure": {"cell": {"a": 3.699, "c": 10.13}, "sites": [["Li", "1a", 0, 0, 0], ["Eu", "1d", 0.5, 0.5, 0.5], ["Co", "4i", 0, 0.5, 0.2239], ["P", "2g", 0, 0, 0.3399], ["P", "2h", 0.5, 0.5, 0.1107]], "relaxed_in": "r²SCAN", "starting_structure": "a guess, made by putting other elements into another crystal's structure, and relaxing or resizing it with learned potentials"}, "ground_state": {"method": "r²SCAN", "program": "our DFT code", "energy_above_hull_meV_per_atom": 8, "magnetic_order": "ferromagnetic"}, "run_times": {"this_property": ["Our DFT code, r²SCAN single point with Bader charges (10 atoms, 1,024 k-points, spin-polarised): 65 s on 16 vCPUs (Intel Xeon)."]}}